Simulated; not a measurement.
{"step": "CNH2* → NH2* + C*", "face": "η₂-CuAl(001)", "about": "Part of a network of reactions for the thermal atomic layer deposition of CuAl on itself. The slab was cut from the crystal at rev-vdW-DF2's lattice (a = 12.064, b = 4.085, c = 6.914 Å), and is 11.3 Å thick, with its lowest 70% of atoms held and Al and Cu outermost. That cell is monoclinic, with β = 124.9°. In rev-vdW-DF2 it had the lowest surface energy of 43 endings of 6 low-index faces that aren't polar, each in its smallest cell, at chemical potentials midway between those of the film's equilibria with its two neighbouring solids. In rev-vdW-DF2's tests of this slab with Cl, CO and an adatom, a finer k-mesh than the energies' moved an energy of adsorption by up to 0.02 eV (1.6%), a wider cell (where the site was the same) by 0.01 eV (1.1%), and more held layers by 0.05 eV (3.6%), where the percentages are of those energies' mean size. The film is taken to be this form of the crystal, though it may grow in another, or be amorphous.", "method": "Plane-wave PAW DFT in our DFT code. rev-vdW-DF2 made the structures and vibrations, from starts that learned potentials proposed, and r²SCAN+rVV10, optB88-vdW and RPBE are single points on those structures. optB88-vdW is close kin to rev-vdW-DF2, so their agreement shows little, and RPBE has no dispersion, so it binds large fragments too weakly. A star marks what is adsorbed. Each fragment is alone in its cell on a clean face, where a film that grows is crowded and rough. Energies are electronic, with no zero-point energy unless they say so. The slab is Al60Cu55, with its lowest 80 atoms held, in a cell of 1.23 nm² by 27.5 Å, with a dipole correction. Its k-mesh is 2×2 shifted for structures and 3×3 shifted for energies, which are extrapolated from a Gaussian smearing of 0.2 eV. Each energy had a search for lower electronic states. rev-vdW-DF2's also tested for a magnet, and the other methods have spin only where it found one. Wavenumbers are with the slab held still, so by the reduced mass the stretch of a bond to one of its atoms is too low, by up to about half where that atom is much the lighter. Reactants and products are each at their lowest found, and apart, from runs that aren't among those timed here. Atoms count as bonded within 1.22 times the sum of their covalent radii plus 0.1 Å, and hollows of different stacking aren't told apart.", "search": "The learned potential PET-MAD began 18 scans and 40 guesses with the bonds half made, and refined the lowest, which it also tried at 24 other places. Another learned potential climbed from 32 copies of the lowest tops. DFT tried 4 of the lowest paths, and a lower one may exist. Moves between sites and conformers are taken to be faster than the step. One calculator jumped between all these structures, which is the likely cause of any warning on its trajectory's energy.", "known_errors": ["Against 15 barriers of small molecules on Ru, Rh, Ir and NiAl, derived from measurements (three are those of functionals that match molecular beams, one of them RPBE), the mean absolute error was 0.41 eV (46% of the mean size) in rev-vdW-DF2, 0.50 (55%) in r²SCAN+rVV10, 0.35 (39%) in optB88-vdW and 0.16 (18%) in RPBE. On average rev-vdW-DF2 put the 7 from the gas 0.56 eV (77%) too low, the 5 splittings on the surface 0.29 eV (31%) too low and the 3 recombinations 0.28 eV (22%) too high. In rev-vdW-DF2, 29 differences between them of over 0.2 eV (0.87 on average) were 58% off, and 86% had the right sign. So rev-vdW-DF2 missed our pass mark (0.2 eV and 25%, with differences under 50% off and 85% right in sign). RPBE met it. Trends between faces are barely tested. No measured case had a halogen, a precursor or a large ligand, or was on Mo or a silicide.", "A random 162 steps were searched again on PET-MAD alone, about three times as hard and from another seed. In rev-vdW-DF2 its top was over 0.1 eV lower (about 14% of a typical barrier) in 24, and that much higher in 11. Only 10 of the lower ones were converged saddles that lead to the products, and those were at most 0.5 eV lower.", "As a test of the program alone, VASP made r²SCAN+rVV10 single points on the same structures for 1099 steps of smaller fragments without spin. Its barriers differed from our DFT code's by a mean 0.004 eV (0.6% of their mean size), and by at most 0.03."], "outcome": "The top is a saddle that was converged on DFT's forces, with a negative curvature along its mode. DFT relaxations from its two sides gave the structures before and after it. Those could stop at 0.05 eV/Å, so either may be a shelf and no true minimum.", "top_above_the_reactants_eV": {"rev-vdW-DF2": 0.79, "r²SCAN+rVV10": 0.81, "optB88-vdW": 0.72, "RPBE": 0.75, "range": "0.09 eV, 12% of their mean size (0.09 eV without RPBE)"}, "reaction_energy_eV": {"rev-vdW-DF2": -0.88, "r²SCAN+rVV10": -0.8, "optB88-vdW": -0.98, "RPBE": -0.98, "range": "0.18 eV, 20% of their mean size (0.18 eV without RPBE)", "signs": "agree"}, "rates": {"about": "By transition-state theory, at kT/h over the highest in free energy of the top and the two sides, with no tunnelling, diffusion or count of equivalent paths. Where two fragments meet, a constant is per site, and is to be multiplied by both coverages. The adsorbate's atoms vibrate harmonically on a rigid slab, with imaginary modes and those under 50 cm⁻¹ raised to that, which understates the entropy of what is loosely bound.", "°C": [200, 300, 400], "forward": {"rev-vdW-DF2_zero_point_change_to_the_top_eV": -0.11, "rev-vdW-DF2_prefactor_over_the_top_at_300_°C_per_s": "2.5e+13", "log10_rate_constant_per_s": {"rev-vdW-DF2": [6.0, 7.4, 8.4], "r²SCAN+rVV10": [5.8, 7.2, 8.2], "optB88-vdW": [6.7, 8.0, 8.9], "RPBE": [6.4, 7.7, 8.6], "range": [0.9, 0.8, 0.7], "range_without_RPBE": [0.9, 0.8, 0.7]}}, "backward": {"rev-vdW-DF2_zero_point_change_to_the_top_eV": -0.05, "rev-vdW-DF2_prefactor_over_the_top_at_300_°C_per_s": "1.6e+13", "log10_rate_constant_per_s": {"rev-vdW-DF2": [-4.0, -1.0, 1.2], "r²SCAN+rVV10": [-3.5, -0.5, 1.6], "optB88-vdW": [-4.4, -1.3, 0.9], "RPBE": [-4.8, -1.6, 0.6], "range": [1.3, 1.1, 1.0], "range_without_RPBE": [0.9, 0.8, 0.7]}}}, "in_rev-vdW-DF2": {"apart": {"CNH2*": "C to 2 Al and 1 Cu; N to 1 Al", "C*": "C to 3 Al and 2 Cu", "NH2*": "N to 2 Al"}, "along_the_path": {"before": {"eV_against_the_top_on_the_structures_mesh": -0.78, "parting_C1–N2_Å": 1.52, "bonded": "C to 2 Al and 1 Cu; N to 1 Al"}, "top": {"eV_against_the_top_on_the_structures_mesh": 0.0, "parting_C1–N2_Å": 2.32, "bonded": "C to 2 Al and 1 Cu; N to 1 Al"}, "after": {"eV_against_the_top_on_the_structures_mesh": -0.43, "parting_C1–N2_Å": 3.66, "bonded": "C to 2 Al and 2 Cu; N to 1 Al"}}, "at_the_top": {"bonds_to_the_slab_Å": {"C1–Al(s)": [1.97, 1.97], "C1–Cu(s)": [2.08], "N2–Al(s)": [1.86]}, "own_bonds_Å": {"N2–H3": 1.02, "N2–H4": 1.02}, "bader_charge_e": -2.13, "bader_charges_e": {"C1": -1.53, "N2": -1.32, "H3": 0.36, "H4": 0.35}, "work_function_eV": {"clean": 4.09, "with_it": 3.98}, "d_band_centre_of_the_bonded_atoms_when_clean_eV": -3.91, "largest_move_of_a_slab_atom_Å": 0.42, "wavenumbers_cm-1": "263i 149 206 335 375 502 531 614 681 1498 3400 3499", "structure_Å": "C1 0.00 0.00 0.64; N2 1.94 -0.41 1.85; H3 2.01 0.36 2.52; H4 1.64 -1.26 2.33; Cu(s) 0.71 0.13 -1.32; Al(s) -0.73 1.77 0.19; Al(s) -0.49 -1.85 0.17; Al(s) 2.76 -0.32 0.18"}}, "run_times": ["a search for a fragment's poses with the learned potential PET-MAD (119 atoms): 273 s on 16 vCPUs (AMD EPYC).", "a search for a step's saddles with the learned potential PET-MAD (119 atoms): 2,659 s on 16 vCPUs (Intel Xeon).", "rev-vdW-DF2 search for a saddle and its ends in our DFT code, with the learned potential PET-MAD choosing the steps, 2 runs (119 atoms): 487 to 1,107 s each on 16 vCPUs (AMD EPYC, Intel Xeon).", "rev-vdW-DF2 relaxation of a slab in our DFT code (115 atoms): 109 s on 16 vCPUs (Intel Xeon).", "rev-vdW-DF2 single point on a slab in our DFT code, with a search for lower electronic states, 3 runs (115 to 119 atoms): 61 to 742 s each on 16 vCPUs (Intel Xeon).", "r²SCAN+rVV10 single point on a slab in our DFT code, with a search for lower electronic states, 2 runs (115 to 119 atoms): 171 to 706 s each on 16 vCPUs (AMD EPYC, Intel Xeon).", "optB88-vdW single point on a slab in our DFT code, with a search for lower electronic states, 2 runs (115 to 119 atoms): 122 to 266 s each on 16 vCPUs (Intel Xeon).", "RPBE single point on a slab in our DFT code, with a search for lower electronic states, 2 runs (115 to 119 atoms): 43 to 83 s each on 16 vCPUs (AMD EPYC, Intel Xeon).", "searches for saddles and their ends with a learned potential, and not DFT (119 atoms): 26 s on one shared H100.", "rev-vdW-DF2 force constants of an adsorbate by finite differences in our DFT code (119 atoms): 740 s on 16 vCPUs (Intel Xeon)."]}